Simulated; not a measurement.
{"series": "On bare anatase TiO₂(101), one Ti atom takes one hfac after another", "what_changes": "their number", "about": "These values are gathered from the members' own records, and the series may have further members that aren't given here. A pair of members is compared in the methods that have both. The methods disagree on it if two put it in opposite orders, each by more than any stated margin, and it's otherwise too close to tell if one is within that margin. Signs are counted likewise. A percentage is null where the mean size is within the margin. Agreement between methods doesn't show that they're right.", "quantities": [{"quantity": "the energy to take up the last ligand from its acid, in eV", "methods_and_checks": ["A model of a step in thermal atomic layer etching. Materials and reagents are varied systematically, so this pair needn't be a known or workable etch. Each value is the energy of its equation's right side less the left, so a large positive one is a very unfavourable step. What isn't in square brackets is a gas. Each gas is the one written molecule, though some would condense or form dimers, as those of Al and Ga do strongly. Plane-wave PAW DFT, with no zero-point terms. Learned potentials proposed the structures, r²SCAN+rVV10 converged them, and any other method is a single point on those. RPBE has no dispersion term, so can put a state that dispersion binds, as it does a large adsorbed molecule, far too high. This sort missed our check against whether acetylacetone etches oxide powders continuously, a little or not at all, which tests only an order. Over 9 cases, the energy of an atom's whole removal from one flat face in r²SCAN+rVV10 put 7 of 20 like pairs (35%) in the measured order, where the mark was 75% and chance gives 50%. So these energies alone don't tell which oxides an acid etches. No other acid was tested. Split afterwards, 4 of 6 pairs of one valence were right, but only 3 of the other 14. The likely reason is that these energies lack the entropy of the gas that is used up, and so favour a metal that takes more ligands. With two or more ligands on the atom, one search alone can miss a far lower form. "], "members": [{"member": "1", "note": "[surface] + Hhfac → [Ti with 1 hfac, 1 H]. hfac is hexafluoroacetylacetonate.", "r²SCAN+rVV10": -1.53, "HSE06-D3(BJ)": -1.47, "rev-vdW-DF2": -1.14, "RPBE": 0.14, "ωB97M-V": -1.52}, {"member": "2", "note": "[Ti with 1 hfac, 1 H] + Hhfac → [Ti with 2 hfac, 2 H]. With 2 hfac, 1 of the surface's own O has changed site. That state's energy includes this, on which the methods can differ much. hfac is hexafluoroacetylacetonate. By a learned potential, the surface with 2 hfac on its Ti atom and 2 H on its O atoms is metastable by about 0.5 eV.", "r²SCAN+rVV10": -1.25, "HSE06-D3(BJ)": -1.04, "rev-vdW-DF2": -0.86, "ωB97M-V": -1.3}, {"member": "3", "note": "[Ti with 2 hfac, 2 H] + Hhfac → [Ti with 3 hfac, 3 H]. With 2 hfac, 1 of the surface's own O has changed site. That state's energy includes this, on which the methods can differ much. With 3 hfac, the Ti atom has moved 3.0 Å from its site, and is already partly removed. hfac is hexafluoroacetylacetonate. By a learned potential, the surface with 3 hfac on its Ti atom and 3 H on its O atoms is metastable by about 1.5 eV. Its own record lists a doubt.", "r²SCAN+rVV10": -0.5, "HSE06-D3(BJ)": -0.17, "rev-vdW-DF2": -0.44, "RPBE": 0.07, "ωB97M-V": -0.45}, {"member": "4", "note": "[Ti with 3 hfac, 3 H] + Hhfac → [Ti with 4 hfac, 4 H]. With 3 hfac, the Ti atom has moved 3.0 Å from its site, and is already partly removed. With 4 hfac, the Ti atom has moved 3.1 Å from its site, and is already partly removed. hfac is hexafluoroacetylacetonate. By a learned potential, the surface with 3 hfac on its Ti atom and 3 H on its O atoms is metastable by about 1.5 eV. Its own record lists a doubt.", "r²SCAN+rVV10": -1.54, "HSE06-D3(BJ)": -1.0, "rev-vdW-DF2": -0.91, "RPBE": 1.65, "ωB97M-V": -1.49}]}]}